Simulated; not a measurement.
{"formula": "Cu4CdZnSn2S8", "space_group": "P-42m", "property": "refractive index and optical absorption", "method": {"name": "r²SCAN by independent particles, moved to HSE06's gap, without excitons, local fields, phonons or spin–orbit coupling", "program": "dft", "known_error": "In our tests on 54 crystals with direct gaps over 1.2 eV, it missed the refractive index measured below the gap by 3% on average, while Abbe numbers were about a quarter too high, and absorption near the edge was often only half the measured."}, "notes": ["The onsets share the error of HSE06's gap. In our tests on 80 compounds of Cu or Ag, HSE06 missed the measured gap by 0.35 eV on average, and was usually too narrow.", "The remaining notes are on the crystal's structure and ground state.", "The ground state's two gaps alone don't show whether spin–orbit coupling has inverted the bands.", "r²SCAN puts Cu's and Ag's filled d levels too high, so such a compound's gap is typically 0.6 to 1.1 eV too narrow, and can close."], "caution": "Some of these results are doubtful; see the notes after them.", "values": {"refractive_index_at_long_wavelengths": 2.8, "electronic_permittivity": 7.86, "refractive_index_at_589_nm": 3.04, "refractive_index_at_589_nm_by_polarisation": {"across c": 2.98, "along c": 3.15}, "birefringence_at_long_wavelengths": 0.153, "birefringence_at_589_nm": 0.167, "abbe_number": null, "onset_of_direct_absorption_at_1_per_μm_eV": 1.16, "onset_above_band_gap_eV": 0.02, "onset_of_direct_absorption_at_10_per_μm_eV": 2.13, "direct_absorption_at_589_nm_per_μm": 9.5, "efficiency_of_an_ideal_solar_cell_0.5_μm_thick_by_direct_absorption_percent": 32.5}, "structure": {"cell": {"a": 5.488, "c": 10.895}, "sites": [["Cu", "4m", 0, 0.5, 0.2559], ["Cd", "1a", 0, 0, 0], ["Zn", "1b", 0.5, 0.5, 0.5], ["Sn", "1c", 0, 0, 0.5], ["Sn", "1d", 0.5, 0.5, 0], ["S", "4n", 0.2569, 0.2569, 0.142], ["S", "4n", 0.2558, 0.2558, 0.6303]], "relaxed_in": "r²SCAN", "starting_structure": "a calculated one from the Materials Project"}, "ground_state": {"method": "r²SCAN", "program": "dft", "energy_above_hull_meV_per_atom": 10, "magnetic_order": "none"}, "notes_on_the_results": {"notes": ["Every transition is moved up by 0.83 eV, which makes the least direct gap 1.14 eV, as in HSE06. That is also its band gap.", "The transition across r²SCAN's least direct gap, at Γ, is allowed: its Kane energy 2|p|²/m is 1.96 eV, as a mean over polarisations (2.9 across c and 0.00 along c). That is summed over the 2 transitions within about 0.03 eV of the lowest. Another strong transition lies only 0.08 eV higher, and isn't counted.", "The polarisations' onsets lie close together: their spread, from where one reaches 1 per μm to where all do, is 0.07 eV.", "Up to 8 eV, the mean ε₂, smoothed, has peaks of 5.0 at 2.6 eV, 4.0 at 3.4 eV, 8.6 at 5.3 eV and 8.3 at 7.0 eV.", "Light of 589 nm lies above the direct gap, so the index there is the real part of a complex one, which we haven't tested and which can change fast with the wavelength. The mean index doesn't rise from 656 nm to 486, where it is 2.97 and 2.91, so it has no Abbe number.", "Sunlight (AM1.5G) offers 42.8 mA/cm² above the band gap of 1.14 eV, of which a film 500 nm thick on a mirror, with no reflection at its front, absorbs 41.6. With only the radiative loss of a perfect absorber with that gap, a film's efficiency would be 32.5%. That is as uncertain as the absorption near the edge.", "The shift exceeds the gap that it corrects, so the strength of the absorption near the edge is uncertain."]}, "run_times": {"this_property": ["HSE06 single point with band energies (16 atoms, 75 k-points, bands at 4 k-points): 3.0 min on 16 vCPUs (AMD EPYC).", "r²SCAN single point with independent-particle optics, 2 runs (16 atoms, 100 k-points): 33 s (1 k-point for the optics, 20 empty bands) and 8.6 min (63 empty bands) on 4 vCPUs (AMD EPYC).", "Together these used 84 vCPU-minutes."]}}